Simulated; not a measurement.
{"formula": "WSb2O6", "space_group": "P2_1", "property": "Bader charges", "method": {"name": "r²SCAN, with Bader's analysis of the density", "program": "our DFT code", "known_error": "In our tests on over 100 crystals, our DFT code's and VASP's mean charges of an element differed by 0.01 e in the median, and by about 0.3 e at most, in perchlorates, where our DFT code's match a calculation with all the electrons."}, "notes": ["Sites are numbered by element in the order of the structure's list, and are given only where an element's atoms differ by 0.05 e or more.", "A Bader charge is not an oxidation state: in a salt it's usually smaller, and in an alloy it also counts how the atoms share the space.", "Our own script averages the atoms' charges, and gives any maximum of the density on a bond between two like atoms of a non-metal or metalloid to those atoms.", "The values leave out spin–orbit coupling.", "The remaining notes are on the crystal's structure and ground state.", "The gap in r²SCAN is typically 20 to 30% too narrow, by our tests."], "values": {"mean_charges_e": {"W": 3.14, "Sb": 2.03, "O": -1.2}, "charges_of_unlike_sites_e": {"O1": -1.12, "O2": -1.29, "O3": -1.2, "O4": -1.2, "O5": -1.29, "O6": -1.1}, "mean_basin_volumes_Å3": {"W": 8.9, "Sb": 19.1, "O": 13.6}}, "structure": {"cell": {"a": 5.578, "b": 4.989, "c": 9.289, "beta": 96.79}, "sites": [["W", "2a", 0.2432, 0, 0.4904], ["Sb", "2a", 0.1155, 0.5091, 0.1679], ["Sb", "2a", 0.3862, 0.4025, 0.8311], ["O", "2a", 0.0331, 0.6838, 0.5588], ["O", "2a", 0.1108, 0.2736, 0.9338], ["O", "2a", 0.2337, 0.8064, 0.3153], ["O", "2a", 0.2699, 0.096, 0.6877], ["O", "2a", 0.3861, 0.6452, 0.0618], ["O", "2a", 0.463, 0.2372, 0.443]], "relaxed_in": "r²SCAN", "starting_structure": "a calculated one from the Materials Project"}, "ground_state": {"method": "r²SCAN", "program": "our DFT code", "energy_above_hull_meV_per_atom": 0, "magnetic_order": "none"}, "run_times": {"this_property": ["Our DFT code, r²SCAN single point with Bader charges (18 atoms, 150 k-points): 15 s on 16 vCPUs (AMD EPYC)."]}}